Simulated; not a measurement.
{"formula": "Sr2SiS4", "space_group": "P2_1/m", "property": "electronic permittivity and Born charges", "method": {"name": "HSE06 perturbation theory, with the ions held, on the structure from r²SCAN", "program": "dft", "known_error": "In our tests of HSE06 on 19 crystals without moments, the electronic permittivity was typically 2% from the measured one, and at worst 35% too low."}, "notes": ["The indices and the reflectance, at normal incidence, hold well below the gap and above the vibrations, and the polarisability is by Clausius and Mossotti's relation. A single permittivity is a mean over directions, and the single index and the reflectance follow from the mean electronic permittivity. The principal indices are listed lowest first, and the birefringence is their spread.", "Tensors have x along a and y in the plane of a and b, and a Born tensor is that of the atom at its site's listed position, with a row for each direction of the field. An element's sites are numbered in the structure's order.", "The remaining notes are on the crystal's structure and ground state.", "The gap in r²SCAN is typically 20 to 30% too narrow, by our tests."], "caution": "Some of these results are doubtful; see the notes after them.", "values": {"electronic_permittivity": 4.27, "refractive_index": 2.07, "principal_refractive_indices": [2.062, 2.069, 2.07], "birefringence": 0.008, "reflectance_below_the_gap": 0.121, "electronic_polarisability_Å3_per_formula_unit": 21.5, "electronic_permittivity_tensor": [[4.26, 0, -0.02], [0, 4.28, 0], [-0.02, 0, 4.27]], "born_charges_e": [{"site": "Sr1", "mean": 2.38, "tensor": [[2.67, 0, -0.24], [0, 2.38, 0], [-0.03, 0, 2.09]]}, {"site": "Sr2", "mean": 2.72, "tensor": [[2.46, 0, 0.11], [0, 2.56, 0], [-0.09, 0, 3.15]]}, {"site": "Si", "mean": 2.51, "tensor": [[2.59, 0, -0.06], [0, 2.31, 0], [-0.08, 0, 2.62]]}, {"site": "S1", "mean": -2.02, "tensor": [[-2.55, 0, 0.69], [0, -1.52, 0], [0.72, 0, -1.97]]}, {"site": "S2", "mean": -1.93, "tensor": [[-1.72, 0, -0.4], [0, -1.51, 0], [-0.47, 0, -2.58]]}, {"site": "S3", "mean": -1.83, "tensor": [[-1.73, -0.09, -0.05], [-0.09, -2.1, -0.08], [-0.03, -0.03, -1.65]]}]}, "structure": {"cell": {"a": 6.605, "b": 6.658, "c": 8.256, "beta": 108.23}, "sites": [["Sr", "2e", 0.2163, 0.25, 0.0485], ["Sr", "2e", 0.2749, 0.25, 0.5706], ["Si", "2e", 0.7787, 0.25, 0.2031], ["S", "2e", 0.583, 0.25, 0.3647], ["S", "2e", 0.6129, 0.25, 0.938], ["S", "4f", 0.0103, 0.5016, 0.7373]], "relaxed_in": "r²SCAN", "starting_structure": "a calculated one from the Materials Project"}, "ground_state": {"method": "r²SCAN", "program": "dft", "energy_above_hull_meV_per_atom": 0, "magnetic_order": "none"}, "notes_on_the_results": {"notes": ["The structure's stability wasn't tested in HSE06. In r²SCAN a vibration at Γ is imaginary, at 31i cm⁻¹.", "The remaining notes are on the crystal's structure and ground state.", "Learned potentials relaxed some other structures of this formula and put them higher, and DFT didn't calculate them, so one may still be lower."]}, "run_times": {"this_property": ["HSE06 single point (14 atoms, 12 k-points): 35 s on 16 vCPUs (Intel Xeon).", "HSE06 DFPT permittivity and Born charges with their ground state, 2 runs (14 atoms): 5.1 min (12 k-points) and 11 min (30 k-points) on 16 vCPUs (AMD EPYC).", "Together these used 4.6 vCPU-hours."]}}